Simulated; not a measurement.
{"formula": "Ge2N3H", "space_group": "Cmc2_1", "property": "spin–orbit splittings at the band edges", "method": {"name": "r²SCAN with spin–orbit coupling", "program": "dft", "known_error": "In our tests on 11 semiconductors with no atom heavier than tellurium, r²SCAN's split-off energies were typically 5% under the measured ones (in Carrier and Wei, arXiv:cond-mat/0403409), while its gaps are usually too narrow, and its spin splittings have had only one test against measurement (Sakano et al., arXiv:1205.3005)."}, "notes": ["The bands, and so the gap, were made self-consistent with spin–orbit coupling, with no atom moved.", "Coordinates of k are in the reciprocal axes of the conventional cell.", "The remaining notes are on the crystal's structure and ground state.", "The gap in r²SCAN is typically 20 to 30% too narrow, by our tests."], "values": {"r²SCAN_gap_without_the_coupling_eV": 3.54, "r²SCAN_gap_with_the_coupling_eV": 3.54, "valence_top_at": "near k = (1, 0.07, 0)", "conduction_bottom_at": "Γ", "valence_spin_splitting_meV": 7, "conduction_spin_splitting_meV": 0, "conduction_spin_splitting_coefficient_α_eV_Å": "under 0.05"}, "structure": {"cell": {"a": 9.667, "b": 5.655, "c": 5.077}, "sites": [["Ge", "8b", 0.1719, 0.1648, 0], ["N", "4a", 0, 0.2836, 0.0678], ["N", "8b", 0.2021, 0.1286, 0.6462], ["H", "4a", 0, 0.3897, 0.23]], "relaxed_in": "r²SCAN", "starting_structure": "a calculated one, made by putting other elements into a structure from the Materials Project or the Crystallography Open Database and relaxing it with the learned potential PET-OMat"}, "ground_state": {"method": "r²SCAN", "program": "dft", "energy_above_hull_meV_per_atom": 0, "magnetic_order": "none"}, "notes_on_the_results": {"notes": ["Without the coupling, neither edge is a threefold level that lies clear of the other bands, so no split-off energy is given.", "Spins at the valence edge: the band's two branches lie 6.8 meV apart. The edge lies 0.077 Å⁻¹ from the zone-boundary point k = (1, 0, 0), where time reversal makes them meet, and 9.1 meV higher than the band there. That is more than the splitting, so the edge has been moved by something else, and no linear coefficient describes it. Close to that point the band's branches part by 2αk, with α of 0.15 eV Å along [0 1 0] and next to nothing across it, which doesn't count as the edge's.", "Spins at the conduction edge: the band's two branches lie within 1 meV of each other. Near Γ they have no splitting that is linear in k, or one with a coefficient under 0.05 eV Å."]}, "run_times": {"this_property": ["r²SCAN+SOC single point with band energies (12 atoms, 72 k-points, with a search for the band edges over many further k-points): 14 s on 16 vCPUs (AMD EPYC)."]}}